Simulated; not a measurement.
{"formula": "C12H9ClN4Pt", "space_group": "C2/c", "property": "electric field gradients and quadrupole couplings", "method": {"name": "r²SCAN+rVV10", "program": "dft", "known_error": "In our tests on 74 crystals, 83 quadrupole couplings of various elements lay typically 10% from the measured ones, and within 25% four times in five, though small ones can be far off."}, "notes": ["The gradients are for atoms at rest. Vzz is the tensor's principal value of largest size. A coupling is the size of eQVzz/h, for the isotope's tabulated quadrupole moment Q (Stone, IAEA, INDC(NDS)-0833, 2021). A site's number counts its element's sites in the structure's order.", "Spin–orbit coupling is left out, which can move the gradients at and beside Pt. In our tests it moved some heavy elements' by next to nothing, and Bi's in Bi₂Se₃ by over half.", "Our tests had no ²H, and no ¹⁴N in a molecule. Where water or a CH₃, NH₃ or NH₄ group turns, a measured coupling is an average, and can be far smaller.", "The remaining notes are on the crystal's structure and ground state.", "In a crystal of molecules, the gap in r²SCAN+rVV10 was typically 35 to 45% narrower than by G₀W₀ in our tests.", "With spin–orbit coupling a gap in r²SCAN+rVV10 is usually too narrow, so it needn't be nearer the real one than the gap without."], "structure": {"cell": {"a": 10.36, "b": 14.709, "c": 7.618, "beta": 100.35}, "sites": [["Pt", "4e", 0, 0.1102, 0.25], ["C", "4e", 0, 0.7944, 0.25], ["C", "4e", 0, 0.9807, 0.25], ["C", "8f", 0.1032, 0.0658, 0.699], ["C", "8f", 0.1046, 0.1602, 0.6958], ["C", "8f", 0.1397, 0.4319, 0.931], ["C", "8f", 0.1885, 0.4827, 0.4045], ["C", "8f", 0.2315, 0.3702, 0.8865], ["N", "8f", 0.1695, 0.0856, 0.1649], ["N", "8f", 0.1967, 0.0056, 0.6525], ["H", "4e", 0, 0.7209, 0.25], ["H", "8f", 0.0511, 0.4152, 0.9792], ["H", "8f", 0.1506, 0.4151, 0.4175], ["H", "8f", 0.1834, 0.1976, 0.6523], ["H", "8f", 0.2322, 0.297, 0.8883], ["Cl", "4e", 0, 0.2753, 0.25]], "relaxed_in": "r²SCAN+rVV10", "starting_structure": "a measured one from the Crystallography Open Database"}, "values": {"sites": {"Pt": {"Vzz_1e21_V_per_m2": null}, "C1": {"Vzz_1e21_V_per_m2": 2.31, "asymmetry": 0.07}, "C2": {"Vzz_1e21_V_per_m2": 2.63, "asymmetry": 0.0}, "C3": {"Vzz_1e21_V_per_m2": -2.93, "asymmetry": 0.59}, "C4": {"Vzz_1e21_V_per_m2": 2.16, "asymmetry": 0.3}, "C5": {"Vzz_1e21_V_per_m2": 1.44, "asymmetry": 0.51}, "C6": {"Vzz_1e21_V_per_m2": -2.64, "asymmetry": 0.08}, "C7": {"Vzz_1e21_V_per_m2": -2.32, "asymmetry": 0.53}, "N1": {"Vzz_1e21_V_per_m2": 7.54, "asymmetry": 0.02, "isotope": "14N", "quadrupole_coupling_size_MHz": 3.73, "highest_NQR_line_MHz": 2.82}, "N2": {"Vzz_1e21_V_per_m2": -6.92, "asymmetry": 0.78, "isotope": "14N", "quadrupole_coupling_size_MHz": 3.42, "highest_NQR_line_MHz": 3.23}, "H1": {"Vzz_1e21_V_per_m2": 2.91, "asymmetry": 0.08, "isotope": "2H", "quadrupole_coupling_size_MHz": 0.201, "highest_NQR_line_MHz": 0.155}, "H2": {"Vzz_1e21_V_per_m2": 3.03, "asymmetry": 0.07, "isotope": "2H", "quadrupole_coupling_size_MHz": 0.209, "highest_NQR_line_MHz": 0.161}, "H3": {"Vzz_1e21_V_per_m2": 2.82, "asymmetry": 0.11, "isotope": "2H", "quadrupole_coupling_size_MHz": 0.195, "highest_NQR_line_MHz": 0.152}, "H4": {"Vzz_1e21_V_per_m2": 2.85, "asymmetry": 0.09, "isotope": "2H", "quadrupole_coupling_size_MHz": 0.197, "highest_NQR_line_MHz": 0.152}, "H5": {"Vzz_1e21_V_per_m2": 2.95, "asymmetry": 0.05, "isotope": "2H", "quadrupole_coupling_size_MHz": 0.204, "highest_NQR_line_MHz": 0.156}, "Cl": {"Vzz_1e21_V_per_m2": 12.4, "asymmetry": 0.2, "Vzz_axis": "along b (towards a neighbouring Pt)", "isotope": "35Cl", "quadrupole_coupling_size_MHz": 24.5, "highest_NQR_line_MHz": 12.3}}}, "ground_state": {"method": "r²SCAN+rVV10", "program": "dft", "energy_above_hull_meV_per_atom": 281, "magnetic_order": "none"}, "notes_on_the_results": {"notes": ["In 10²¹ V/m², Vzz comes out as +21.2 (asymmetry 0.11) at Pt. That isn't given as a value, since it's what is left of large parts that cancel, on which our codes have disagreed.", "By Löwdin's projections, Cl's p orbital along the axis of Vzz holds 1.75 electrons, and the two across it 1.96 each on average. These counts move charge from anions to cations, so they compare only between sites with like neighbours, and to about 0.03 electron. In our tests such counts followed large changes of a gradient, but not always those of about 10%."]}, "run_times": {"this_property": ["r²SCAN+rVV10 single point with electric field gradients (54 atoms, 80 k-points): 15 s on 16 vCPUs (AMD EPYC).", "r²SCAN+rVV10 single point (54 atoms, 80 k-points): 49 s on 16 vCPUs (Intel Xeon).", "Together these used 17 vCPU-minutes."]}}